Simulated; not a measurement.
{"formula": "Ba4RhSbO8", "space_group": "Cmmm", "property": "point defect", "of": {"defect": "O vacancy", "site": ["O", "4j", 0, 0.3509, 0.5]}, "method": {"name": "HSE06 supercell at one k-point, with the atoms held where r²SCAN left them after a search in PBEsol, and corrected for its size", "program": "VASP 6.6.1, with our DFT code for the band gap and the permittivities, and pydefect 0.10.1 for the correction", "known_error": "Seven anion vacancies' levels were 0.5 eV from measured ones on average."}, "notes": ["Each charge's spin was chosen at a k-point that splits degenerate levels, and in PBEsol unless another came close there, so a higher one may be the true one."], "caution": "Some of these results are doubtful; see the notes after them.", "values": {"host_band_gap_eV": 1.84, "stable_charges": [2, 1, 0], "further_charges_may_be_stable": true, "transition_levels": [{"charges": "+2/+1", "above_valence_band_eV": 0.05, "below_conduction_band_eV": 1.8}, {"charges": "+1/0", "above_valence_band_eV": 0.19, "below_conduction_band_eV": 1.65}]}, "structure": {"cell": {"a": 5.76, "b": 13.321, "c": 5.76}, "sites": [["Ba", "4i", 0, 0.3535, 0], ["Ba", "4j", 0, 0.144, 0.5], ["Rh", "2a", 0, 0, 0], ["Sb", "2c", 0.5, 0, 0.5], ["O", "4i", 0, 0.158, 0], ["O", "4j", 0, 0.3509, 0.5], ["O", "8o", 0.2535, 0, 0.2576]], "relaxed_in": "r²SCAN", "starting_structure": "a guess, made by putting other elements into another crystal's structure, and relaxing or resizing it with learned potentials"}, "ground_state": {"method": "r²SCAN", "program": "our DFT code", "energy_above_hull_meV_per_atom": 0, "magnetic_order": "none"}, "notes_on_the_results": {"notes": ["Charges from +2 to 0 were calculated, in a supercell of 84 atoms whose images lie 11.5 Å apart. There, at one mean-value k-point, away from Γ, VASP relaxed seven defect structures with PBEsol, and then, with r²SCAN, the best at each charge that the defect held. A relaxation stops, often at its first step in the second functional, once it is predicted to gain under 4 meV more in the first or 8 meV in the second, and that gain is counted. One that runs out of steps may have up to 50 meV left. The size correction (after Kumagai and Oba) uses a static permittivity of 12.8 to 15.8 by axis. Of three sites it is on the one that is lowest at a charge of +2, by 0.05 and 0.07 eV in PBEsol. Its other charges were started only there, and on another site its levels may differ.", "VASP then ran HSE06 on three of the defect's structures and on the perfect cell, with the atoms held. Those are the states that were stable in r²SCAN or might become so, and the hybrid hasn't tested any other charge. The valence-band top is the perfect cell's highest level, moved by r²SCAN's step from its k-point to the true top, and the gap of 1.8 eV is HSE06's by our DFT code. These values leave out spin–orbit coupling, which narrows the ground state's gap by 0.02 eV.", "As the Fermi level rises through the gap, the defect's charge seems to go from +2 to +1, then 0. (+2/+1) lies 0.05 eV above the valence-band top and 1.80 eV below the conduction-band bottom. (+1/0) lies 0.19 eV above the valence-band top and 1.65 eV below the conduction-band bottom. No negative state was found to be stable in the gap.", "Counting from the valence-band top, the study from r²SCAN's energies, in the same gap, has no level in the gap.", "At a charge of +2, with two unpaired electrons and 66% of the atoms' spin on two Rh, its nearest Sb (at first 1.99 Å away) moves about 0.05 Å inwards. At a charge of +1, with one unpaired electron and 54% of the atoms' spin on one Rh, its nearest Sb (at first 1.99 Å away) moves about 0.1 Å inwards. At a charge of 0, its nearest Sb (at first 1.99 Å away) moves about 0.1 Å inwards.", "At a charge of +2, HSE06 leaves a force of 1.7 eV/Å, net of any in the perfect cell, on an atom, so that state might gain up to some tenths of an eV by relaxing.", "No run was made at a negative charge, since the search stops where PBEsol shows no level of the defect's own for more electrons, so such a state isn't ruled out. That near the valence-band top, and at so high a charge, (+2/+1) may not lie in the gap at all, given the error of the correction for the cell's size.", "The study in r²SCAN has these doubts, which the hybrid hasn't tested. A separate search, for the crystal's doping limits, found this defect lower, with a formation energy at the valence-band top of −0.42 eV at a charge of +2, though perhaps on another site. So a stable charge or a level may be missing or wrong here.", "The charge +1 is stable by only 0.07 eV, which is within this method's error, so it may not be stable at all.", "The remaining notes are on the crystal's structure and ground state.", "In our tests on compounds of Rh, Ir, Pd, Pt or Au with oxygen or a halogen, so narrow a gap in r²SCAN was typically 45 to 65% narrower than HSE06's, which may itself be too wide."]}, "run_times": {"this_property": ["Our DFT code, r²SCAN single point (14 atoms, 48 k-points): 5 s on 4 vCPUs (AMD EPYC).", "Our DFT code, HSE06 single point with band energies (14 atoms, 90 k-points, bands at 4 k-points): 2.3 min on 16 vCPUs (Intel Xeon).", "Our DFT code, r²SCAN single point with band energies (14 atoms, 90 k-points, bands at 4 k-points): 10 s on 4 vCPUs (AMD EPYC).", "Our DFT code, r²SCAN DFPT Γ-point phonons, permittivity and Born charges with their ground state (14 atoms, 200 k-points, further k-points of its own for the field's response): 98 s on 16 vCPUs (AMD EPYC).", "pydefect, finite-size charge corrections, 10 runs: 2 to 3 s each on 4 vCPUs (AMD EPYC), summing to 21 s.", "Its runs, timed or not, include those on the perfect crystal, and the semilocal search for the defect's structures."]}}